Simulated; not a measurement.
{"formula": "Ba2Ag3Au", "space_group": "Fmmm", "property": "electric field gradients and quadrupole couplings", "method": {"name": "r²SCAN", "program": "dft", "known_error": "These runs use's own PAW data, which differ from the ground state's."}, "notes": ["The gradients are for atoms at rest. Vzz is the tensor's principal value of largest size. A coupling is the size of eQVzz/h, for the isotope's tabulated quadrupole moment Q (Stone, IAEA, INDC(NDS)-0833, 2021). A site's number counts its element's sites in the structure's order.", "Spin–orbit coupling is left out, which can move the gradients at and beside Au. In our tests it moved some heavy elements' by next to nothing, and Bi's in Bi₂Se₃ by over half."], "caution": "Some of these results are doubtful; see the notes after them.", "structure": {"cell": {"a": 8.675, "b": 9.678, "c": 16.772}, "sites": [["Ba", "8f", 0.25, 0.25, 0.25], ["Ba", "8g", 0.2466, 0, 0], ["Ag", "8i", 0, 0, 0.3342], ["Ag", "16m", 0, 0.2483, 0.417], ["Au", "8i", 0, 0, 0.1669]], "relaxed_in": "r²SCAN", "starting_structure": "a calculated one from the Alexandria database"}, "values": {"sites": {"Ba1": {"Vzz_1e21_V_per_m2": 0.86, "asymmetry": 0.85, "isotope": "137Ba", "quadrupole_coupling_size_MHz": 4.89, "highest_NQR_line_MHz": 2.72}, "Ba2": {"Vzz_1e21_V_per_m2": 0.82, "asymmetry": 0.72, "isotope": "137Ba", "quadrupole_coupling_size_MHz": 4.69, "highest_NQR_line_MHz": 2.54}, "Ag1": {"Vzz_1e21_V_per_m2": 9.58, "asymmetry": 0.05}, "Ag2": {"Vzz_1e21_V_per_m2": 9.37, "asymmetry": 0.03}, "Au": {"Vzz_1e21_V_per_m2": 22.3, "asymmetry": 0.02, "Vzz_axis": "along a", "isotope": "197Au", "quadrupole_coupling_size_MHz": 294, "highest_NQR_line_MHz": 147}}}, "ground_state": {"method": "r²SCAN", "program": "dft", "energy_above_hull_meV_per_atom": 0, "magnetic_order": "none"}, "notes_on_the_results": {"notes": ["By Löwdin's projections in the DFT code, Au's d orbitals hold 9.76 electrons, and dxy + dx²−y² − (dxz + dyz)/2 − dz² is −0.01, with z along the axis of Vzz. These counts move charge from anions to cations, so they compare only between sites with like neighbours, and to about 0.03 electron. A positive imbalance makes Vzz more positive, but uneven p orbitals, which aren't counted, often outweigh it.", "The gradient at Au is less sure than the known error says. Those of linear gold(I) were 11 to 38% too small, and those of square-planar gold(III) up to 1.9 mm/s off, most of all where the measured one is near zero.", "At Ba1, Ba2, Ag1 and Ag2, a coarser mesh of k-points may change the gradient by up to a quarter, or by 0.04 × 10²¹ V/m² where it is small.", "Where the asymmetry is near 1, Vzz's sign and axis say little."]}, "run_times": {"this_property": ["r²SCAN single point with electric field gradients (12 atoms, 600 k-points): 1.9 min on 4 vCPUs (Intel Xeon).", "r²SCAN single point with electric field gradients on a coarser k-mesh as a check (12 atoms, 256 k-points): 62 s on 4 vCPUs (Intel Xeon).", "r²SCAN single point (12 atoms, 256 k-points): 19 s on 16 vCPUs (AMD EPYC).", "Together these used 17 vCPU-minutes."]}}